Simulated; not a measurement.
{"formula": "CdZn4Se5", "space_group": "I-4m2", "property": "point defect", "of": {"defect": "interstitial Zn"}, "method": {"name": "r²SCAN supercell at one k-point, searched from several starting structures in PBEsol, corrected for its size, and set against HSE06's band edges", "program": "VASP 6.6.1, with our DFT code for the band edges and the permittivity, and pydefect 0.10.1 for the correction", "known_error": "This sort of defect wasn't checked systematically, but donors' levels deeper than 0.1 eV were 0.4 eV from measured ones on average, and anion vacancies' 0.6 eV; formation energies were 0.5 eV off for Schottky and Frenkel pairs, nearly all in halides, and a like calculation of neutral oxygen vacancies was 0.8 eV off."}, "notes": ["Charges from +2 to 0 were calculated, in a supercell of 90 atoms whose images lie 12.2 Å apart. There, at one mean-value k-point, away from Γ, VASP relaxed seven defect structures with PBEsol, and then, with r²SCAN, the best at each charge that the defect held. A relaxation stops, often at its first step in the second functional, once it is predicted to gain under 4 meV more in the first or 8 meV in the second, and that gain is counted. One that runs out of steps may have up to 50 meV left. The size correction (after Kumagai and Oba) uses a static permittivity of 9.6 to 9.8 by axis.", "Each charge's spin was chosen at a k-point that splits degenerate levels, and in PBEsol unless another came close there, so a higher one may be the true one. Only its likeliest places were calculated, so a lower one may have been missed. Only the nearest neighbours are listed, so longer bonds may be left out.", "The remaining notes are on the crystal's structure and ground state.", "The gap in r²SCAN is typically 20 to 30% too narrow, by our tests."], "caution": "Some of these results are doubtful; see the notes after them.", "values": {"host_band_gap_eV": 2.11, "stable_charges": [2, 0], "further_charges_may_be_stable": true, "transition_levels": [{"charges": "+2/0", "above_valence_band_eV": 1.77, "below_conduction_band_eV": 0.34}], "formation_energy_with_fermi_level_at_valence_band_top_eV": {"+2": -0.74, "+1": 1.11, "0": 2.81}, "formation_energy_with_fermi_level_in_mid_gap_eV": 1.37, "growth_for_these_energies": {"favours_the_defect": "most", "chemical_potentials_from_elements_at_0_K_eV": {"Zn": -0.17}, "in_equilibrium_with": ["the phases into which the crystal would decompose, in its place", "elemental Cd", "solid CdSe from the Materials Project", "solid ZnSe from the Materials Project"]}, "opposite_growth": {"chemical_potentials_from_elements_at_0_K_eV": {"Zn": -1.7}, "in_equilibrium_with": ["the phases into which the crystal would decompose, in its place", "elemental Se", "solid ZnSe from the Materials Project"], "adds_to_formation_energy_eV": 1.53}, "capture_of_a_carrier": {"charge_before": 0, "captures": "hole", "zero_phonon_line_eV": 1.69, "relaxation_energy_eV": 0.43, "mean_phonon_energy_meV": 20, "huang_rhys_factor": 22.0, "classical_barrier_to_nonradiative_capture_eV": 0.92, "emission_peak_if_radiative_eV": 1.26, "emission_width_at_300_K_eV": 0.36}}, "structure": {"cell": {"a": 4.057, "c": 28.986}, "sites": [["Cd", "2a", 0, 0, 0], ["Zn", "4e", 0, 0, 0.2019], ["Zn", "4e", 0, 0, 0.3944], ["Se", "2c", 0, 0.5, 0.25], ["Se", "4f", 0, 0.5, 0.0578], ["Se", "4f", 0, 0.5, 0.6537]], "relaxed_in": "r²SCAN", "starting_structure": "a calculated one from the Materials Project"}, "ground_state": {"method": "r²SCAN", "program": "our DFT code", "energy_above_hull_meV_per_atom": 9, "magnetic_order": "none"}, "notes_on_the_results": {"notes": ["Aligned by the mean electrostatic potential, HSE06's valence-band top lies 0.32 eV below r²SCAN's, and its conduction-band bottom 0.21 eV above r²SCAN's, whose gap is 1.59 eV with the supercell's settings. Unless it is said below, a deep level stays put while those edges move, so its depth changes by that edge's shift.", "The level (+2/0) takes more than one electron at once, but there the charge +1 lies 0.08 eV higher, so near that a negative U isn't shown.", "At a charge of +2, it has 4 Se at 2.44 to 2.49 Å. At a charge of 0, it has 4 Se at 2.78 to 2.83 Å, 4 Cd at 2.87 Å and 2 Zn at 3.02 to 3.07 Å.", "These energies put the crystal 9 meV per atom above its competing phases of other formulas, which is within the functional's error, so it is taken as level with them, which narrows the chemical potentials' range or fixes them. From its element at 0 K, whatever else that would form, it costs 0.17 eV less.", "At a charge of 0 the defect can capture a hole from the valence-band top, which frees 1.69 eV. The atoms then move, by 4.2 amu^½ Å in mass-weighted distance, and give 0.43 eV to phonons, so the emission peaks at 1.26 eV. Of that relaxation, 0.07 eV is the correction for the cell's size, mostly for the ions' polarisation beyond it. The motion and its forces are only those within the cell. By the forces that set off that motion, the phonons' mean energy is 20 meV, and so the Huang–Rhys factor is 22. That makes the band 0.22 eV wide at half its height in the cold, and 0.36 eV at 300 K. The two states' parabolas cross 0.92 eV up, which is the classical barrier to capture without light. Any error in HSE06's gap passes into these energies. This capture is at the level (+1/0), 1.69 eV above the valence-band top and 0.42 eV below the conduction-band bottom. That isn't among the levels above, since the state at a charge of +1 misses being stable by 0.08 eV where it comes nearest. In that state, with one unpaired electron and 35% of the atoms' spin on one Zn, it has 4 Se at 2.67 Å, 4 Cd at 2.99 Å and 2 Zn at 3.11 to 3.14 Å. Stiff modes rule the phonons' mean energy, so the Huang–Rhys factor is a lower bound. In our tests in GaN, this method's emission peaks were 0.15 to 0.9 eV too low.", "No run was made at a negative charge, since the search stops where PBEsol shows no level of the defect's own for more electrons, so such a state isn't ruled out.", "With the Fermi level less than 0.37 eV above the valence-band top its energy is below zero, so it would form until it had pushed the Fermi level back.", "The remaining notes are on the crystal's structure and ground state.", "Learned potentials relaxed some other structures of this formula and put them higher, and DFT didn't calculate them, so one may still be lower."]}, "run_times": {"this_property": ["Our DFT code, r²SCAN single point (10 atoms, 49 k-points): 10 s on 4 vCPUs (AMD EPYC).", "Our DFT code, HSE06 single point with band energies (10 atoms, 49 k-points, bands at 1 k-point): 58 s on 16 vCPUs (AMD EPYC).", "Our DFT code, r²SCAN single point with band energies (10 atoms, 81 k-points, bands at 4 k-points): 14 s on 4 vCPUs (AMD EPYC).", "Our DFT code, r²SCAN DFPT Γ-point phonons, permittivity and Born charges with their ground state (10 atoms, 81 k-points, 200-point k-mesh for the density and further k-points of its own for the field's response): 99 s on 16 vCPUs (AMD EPYC).", "pydefect, finite-size charge corrections, 15 runs: 2 to 8 s each on 4 vCPUs, summing to 48 s.", "Its runs, timed or not, include those on the perfect crystal, and any on an element, but not those behind its hull of competing phases."]}}